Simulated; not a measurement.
{"formula": "MgSe", "space_group": "F-43m", "property": "surface energy and band edges", "of": {"face": "(2 1 1)", "terminations": ["half a plane of MgSe, with MgSe at 1.21 Å beneath it as cut", "half a plane of MgSe, with MgSe at 1.21 Å beneath it as cut"]}, "method": {"name": "r²SCAN+rVV10 on a slab, with HSE06 for the band edges that are marked so", "program": "dft", "known_error": "In our tests on ten faces, ionisation energies were on average 0.4 eV off in HSE06 and 0.8 in r²SCAN, and up to 1.1 and 1.7 too low (MgO), and seven faces' affinities 0.3 and 0.4 eV off on average, and up to 0.9 and 1.2; the surface energy is untested."}, "notes": ["The band edges are the crystal's own, and leave out the face's states in the gap, which either side may hold.", "The cut leaves half of one plane on each side, and a face that ends in a whole plane can have very different values.", "The cut breaks 9.3 Mg–Se (2.57 Å) bonds per nm², for the two new faces together.", "The slab's two sides end in the same planes, but their atoms may lie differently, so its energy and stress are their means, and any pair of numbers has one for each.", "The slab is bare and stoichiometric. A learned potential (PET-OMat) chose its cut and starting positions, from which r²SCAN+rVV10 relaxed it, with its middle held. A reconstruction may have been missed.", "The remaining notes are on the crystal's structure and ground state.", "The gap in r²SCAN+rVV10 is typically 20 to 30% too narrow, by our tests."], "caution": "Some of these results are doubtful; see the notes after them.", "values": {"mean_surface_energy_J_per_m2": 0.86, "ionisation_energy_eV": [7.17, 7.04], "electron_affinity_eV": [3.86, 3.73], "ionisation_energy_hse06_eV": [7.48, 7.36], "electron_affinity_hse06_eV": [3.81, 3.69], "filled_surface_states_above_valence_top_eV": 1.75, "mean_tensile_surface_stress_averaged_over_directions_N_per_m": -0.1, "outer_atoms_move_out_from_slab_middle_A": [{"Mg": -1.94, "Se": 0.08}, {"Mg": -0.45, "Se": 0.14}]}, "structure": {"cell": {"a": 5.928}, "sites": [["Mg", "4a", 0, 0, 0], ["Se", "4c", 0.25, 0.25, 0.25]], "relaxed_in": "r²SCAN+rVV10", "starting_structure": "a calculated one from the Open Quantum Materials Database", "slab": {"atoms": 72, "thickness_A": 21.8, "surface_cell": {"a": 8.38, "b": 10.27, "gamma": 90.0}}}, "ground_state": {"method": "r²SCAN+rVV10", "program": "dft", "energy_above_hull_meV_per_atom": 24, "magnetic_order": "none"}, "notes_on_the_results": {"notes": ["Relaxing forms new Mg–Se bonds of 2.79 Å in place of severed ones.", "It moves Mg atoms by up to 2.4 Å, so the values are of a face that has rearranged, and may no longer end as it was cut.", "Another cut of this face, which the learned potential puts about as low or lower, wasn't calculated to the end or failed a check.", "The remaining notes are on the crystal's structure and ground state.", "The crystal lies 24 meV per atom above another structure of this formula, a measured one (COD 9008673) in space group Fm-3m."]}, "run_times": {"this_property": ["The learned potential PET-OMat, first guess at the structure, which DFT may not use (2 atoms): 14 s on 4 vCPUs (Intel Xeon).", "The learned potential PET-OMat, screening and relaxations of candidate slabs, 4 runs (at most 128 atoms): from 33 s to 98 s (both of those: 1 face) on 16 vCPUs (AMD EPYC), summing to 4.2 min.", "r²SCAN+rVV10 relaxation in a fixed cell (14 atoms, 12 k-points, cell with vacuum, 4 steps): 23 s on 4 vCPUs (AMD EPYC).", "r²SCAN+rVV10 relaxation in a fixed cell, 5 runs (cell with vacuum): from 9 s (20 atoms, 9 k-points, 3 steps) to 59 s (72 atoms, 4 k-points, 4 steps) on 16 vCPUs, summing to 2.2 min.", "r²SCAN+rVV10 single point, 9 runs: from 4 s (2 atoms, 240 k-points) to 38 s (20 atoms, 20 k-points, cell with vacuum) on 4 vCPUs (AMD EPYC), summing to 2.4 min.", "r²SCAN+rVV10 single point, 11 runs: from 14 s (2 atoms, 3,744 k-points) to 3.0 min (72 atoms, 42 k-points, cell with vacuum) on 16 vCPUs (AMD EPYC), summing to 10 min.", "r²SCAN+rVV10 single point with band energies, 3 runs (cell with vacuum): from 23 s (20 atoms, 20 k-points, bands at 33 k-points) to 2.7 min (72 atoms, 6 k-points, bands at 17 k-points) on 16 vCPUs (AMD EPYC), summing to 3.7 min.", "r²SCAN+rVV10 single point with band energies (2 atoms, 5×5×5 k-mesh, bands at 1 k-point): 3 s on 4 vCPUs (AMD EPYC).", "HSE06 single point with band energies (2 atoms, 5×5×5 k-mesh, bands at 2 k-points): 8 s on 16 vCPUs (Intel Xeon).", "HSE06 single point, 2 runs (9 k-points, cell with vacuum): 62 s (14 atoms) and 3.4 min (20 atoms) on 16 vCPUs (AMD EPYC).", "HSE06 single point (52 atoms, 4 k-points, cell with vacuum): 26 min on 32 vCPUs (AMD EPYC).", "Together these used 21 vCPU-hours.", "These runs were for 5 cuts of its faces together."]}}